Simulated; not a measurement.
{"formula": "Li2SrOsCl8", "space_group": "P-1", "property": "band gap", "method": {"name": "HSE06, without phonons or spin–orbit coupling", "program": "dft", "known_error": "In our one test on a magnet of a 4d or 5d metal HSE06's gap was about 2 eV wider than the measured one, and in 44 magnetic insulators of 3d metals it missed by 0.7 eV on average."}, "notes": ["Whether the gap is direct is judged in the zone of the magnetic cell, which is twice as large as the crystal's primitive cell and folds its bands.", "Spin–orbit coupling, which is left out, may change this gap.", "The remaining notes are on the crystal's structure and ground state.", "The magnetic orders were compared without spin–orbit coupling, which is strong on Os, and can change which is lowest.", "r²SCAN+rVV10 can choose the wrong magnetic order, or give one to a crystal that really has none."], "caution": "The crystal's structure or ground state is in some doubt; see the notes after the results.", "structure": {"cell": {"a": 5.933, "b": 6.049, "c": 8.069, "alpha": 86.1, "beta": 85.6, "gamma": 84.98}, "sites": [["Li", "2i", 0.4487, 0.467, 0.2164], ["Sr", "1a", 0, 0, 0], ["Os", "1b", 0, 0, 0.5], ["Cl", "2i", 0.2229, 0.2917, 0.4912], ["Cl", "2i", 0.2224, 0.8092, 0.7039], ["Cl", "2i", 0.2488, 0.8363, 0.2899], ["Cl", "2i", 0.2966, 0.3396, 0.9842]], "relaxed_in": "r²SCAN+rVV10", "starting_structure": "a calculated one from the Alexandria database"}, "values": {"band_gap_eV": 1.94, "gap_type": "direct", "least_direct_gap_eV": 1.94, "band_gap_with_spin_orbit_eV": null}, "ground_state": {"method": "r²SCAN+rVV10", "program": "dft", "energy_above_hull_meV_per_atom": 77, "band_gap_eV": 0.78, "band_gap_with_spin_orbit_eV": 0.78, "magnetic_order": "antiferromagnetic"}, "notes_on_the_results": {"notes": ["HSE06 with spin–orbit coupling isn't set up here for magnets. The change that the coupling makes in r²SCAN+rVV10 would leave a gap of 1.94 eV, but what it does to this partly filled shell there needn't hold in HSE06.", "The remaining notes are on the crystal's structure and ground state.", "By the formula's charges, its Os has four 5d electrons, and in an octahedron spin–orbit coupling usually leaves such an ion with no moment (J = 0). So the real crystal may well have no moments on Os, and no order of them. In our tests K₂OsBr₆ and Ba₂YIrO₆ kept their moments even with the coupling, though both are really non-magnetic (Warzanowski et al., doi:10.1103/PhysRevB.108.125120, 2023; and Hammerath et al., arXiv:1707.06027, 2017)."]}, "run_times": {"this_property": ["HSE06 single point with band energies (24 atoms, 18 k-points, bands at 6 k-points, spin-polarised): 57 s on 32 vCPUs (Intel Xeon)."]}}